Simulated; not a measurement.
{"formula": "Rb2K3NaF6", "space_group": "C2/m", "property": "orbital make-up of the electronic states", "method": {"name": "r²SCAN, with Löwdin's projections of the states", "program": "our DFT code", "known_error": "In our tests on 61 crystals, our DFT code and VASP agreed within 0.05 eV on a centre and 1 point on a share nine times in ten, but another choice of orbitals often changes a share by 10 to 60% of itself, and typically moves a centre by 0.1 eV, or by 0.3 for an early metal's d and 0.7 for a metal's p."}, "notes": ["Our DFT code projects the states on free atoms' orbitals, made orthogonal by Löwdin's method, and our own script averages over energy, so counts and shares are approximate.", "A shell's centre is the mean energy of the middle 80% of its filled states, over all its element's atoms, and its marks are the means around their 10% and 90% points. Its count includes its share of the bonds, so a formally empty shell has one too.", "What a shell has below the lowest energy that is counted, as in the 2s bands of N, O and F, is left out, so its count can be short.", "Energies are from the valence-band top, and states are counted down to −12 eV, or −17 for Rb 4p and K 3p. A shell may have gaps between its marks, so its centre is a mean and needn't be a level. Weight in a distant band can pull a mark far out, and the centre too.", "The shares of the highest filled and the lowest empty state are means over any states that are degenerate with them. Those within 0.3 eV can differ, since a flatter band nearby can outweigh that state.", "These states are calculated without spin–orbit coupling, which would split Rb 4p.", "The remaining notes are on the crystal's structure and ground state.", "The gap of a halide in r²SCAN is typically 25 to 35% too narrow, by our tests."], "caution": "Some of these results are doubtful; see the notes after them.", "structure": {"cell": {"a": 6.572, "b": 11.363, "c": 6.473, "beta": 109.8}, "sites": [["Rb", "4g", 0, 0.1673, 0], ["K", "2c", 0, 0, 0.5], ["K", "4h", 0, 0.3346, 0.5], ["Na", "2b", 0, 0.5, 0], ["F", "4i", 0.2836, 0, 0.2377], ["F", "8j", 0.2372, 0.3474, 0.2516]], "relaxed_in": "r²SCAN", "starting_structure": "a calculated one from the Alexandria database"}, "values": {"filled_shells": {"Rb 4p": {"electrons_per_atom": 6.0, "centre_eV": -7.15, "lower_mark_eV": -7.3, "upper_mark_eV": -6.9}, "K 3p": {"electrons_per_atom": 6.0, "centre_eV": -9.85, "lower_mark_eV": -10.0, "upper_mark_eV": -9.7}, "F 2p": {"electrons_per_atom": 5.8, "centre_eV": -0.34, "lower_mark_eV": -0.7, "upper_mark_eV": -0.1}}, "shares_within_0.3_eV_of_the_valence_band_top_percent": {"F 2p": 97, "the rest": 3}, "shares_within_0.3_eV_of_the_conduction_band_bottom_percent": {"F 2p": 1, "the rest": 99}, "shares_of_the_highest_filled_state_percent": {"F 2p": 96, "the rest": 4}, "shares_of_the_lowest_empty_state_percent": {"the rest": 100}}, "ground_state": {"method": "r²SCAN", "program": "our DFT code", "energy_above_hull_meV_per_atom": 39, "magnetic_order": "none"}, "notes_on_the_results": {"notes": ["The highest energy at which Rb 4p holds most of the states is −6.87 eV, and the next band begins 5.90 eV above that. The highest energy at which K 3p holds most of the states is −9.67 eV, and the next band begins 2.30 eV above that.", "The rest of the states lies in shells that aren't named, such as most elements' outer s, or in no orbital, as between the atoms. At the conduction-band bottom it is so large that the named shells are a poor description. Most metals' empty p shells aren't projected on, so their neighbours' counts and shares take in part of that weight."]}, "run_times": {"this_property": ["Our DFT code, r²SCAN single point with density of states (12 atoms, 100 k-points, 900-point k-mesh for the density of states): 25 s on 16 vCPUs (Intel Xeon)."]}}